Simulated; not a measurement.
{"material": "amorphous Nb₀.₆Ga₀.₄O₂.₁ on GaN", "family": "amorphous insulators on GaN and silicon carbide", "design": {"channel": "GaN", "host": "Nb", "guest": "Ga", "share": 0.4, "nitrogen": 0}, "what": "one periodic stack of amorphous Nb₀.₆Ga₀.₄O₂.₁ and GaN(0001), with two interfaces", "formula": "Ga134Nb22H18N120O85", "method": "Quenched from the melt with the learned potential PET-MAD, and partly relaxed in r²SCAN with the channel's inner planes held. The barriers use this stack's line-up, HSE06 edges for the channel, and dielectric-dependent PBE0 edges for the vibrating glass. The channel is two mirrored halves, whose backs are capped with hydrogen and face each other across a gap.", "check_against_measurements": {"summary": "Barriers for holes were compared with 18 photoemission values from three groups, mostly of simple oxides on GaN. A change of insulator within one group's values was 0.63 eV off, against 1.03 eV for predicting no change, but among the metal oxides alone it was hardly better than predicting no change. Barriers for electrons failed the same check (1.6 eV off, no better than no change), and oxynitrides, the interface's own dipole and the other properties are unchecked.", "properties": {"barrier for holes": {"bar": "missed, with an error in a change of 0.63 eV, where 0.5 was allowed and predicting no change gives 1.03", "least_change_taken_as_resolved": "0.65 eV"}}, "failed": {"barrier for electrons": "an error in a change of 1.63 eV, against a bar of 0.50 and 1.60 for predicting no change"}}, "known_limit": "Against 12 measured cases on GaN and SiC, ten of this method's conduction edges were within about 0.8 eV, as often high as low. MgO's was about 3 eV too low, and that of an oxide of Al and Ti 1.5 eV too high. So a change in the barrier for electrons between insulators was no better than predicting none.", "caveats": ["By our own rule, a cell is partly crystallised if its cations' strongest Bragg peak is over half a perfect crystal's. Glassy ones have 0.15 to 0.4 of it, and some lie between.", "The hybrid's gaps of these glasses can miss those of real films by about 2 eV either way. Silica's is 9.9 eV against a measured 8.9 (Afanas'ev and Stesmans, 2000), and MgO's barriers on GaN are 2.3 eV for holes and 0.1 for electrons, against a measured 1.2 and 2.8 (Supardan and colleagues, 2019)."], "quench_ps": 13.8, "partly_crystallised": false, "strongest_bragg_peak_of_the_cations": 0.168, "barriers_ev": {"electrons": 1.208, "holes": 1.188}, "r2scan_gap_at_one_k_point_ev": 2.429, "largest_force_left_ev_angstrom": 0.078, "structure_from_learned_potential": {"lattice_angstrom": [[9.567, 5.524, 0.0], [-9.567, 5.524, 0.0], [0.0, 0.0, 49.855]], "sites_fractional": [["Ga", 0.0064, 0.498, 0.5632], ["Ga", 0.1675, 0.8329, 0.5618], ["Ga", 0.002, 0.002, 0.563], ["Ga", 0.1715, 0.3323, 0.5651], ["Ga", 0.336, 0.6663, 0.5635], ["Ga", 0.3381, 0.1714, 0.5607], ["Ga", 0.4995, 0.5006, 0.5619], ["Ga", 0.6696, 0.8314, 0.5639], ["Ga", 0.5007, 0.9998, 0.5614], ["Ga", 0.6709, 0.3352, 0.5603], ["Ga", 0.8369, 0.6684, 0.5635], ["Ga", 0.8311, 0.1623, 0.5616], ["N", 0.1698, 0.6669, 0.5498], ["N", 0.3333, 0.0014, 0.5495], ["N", 0.1688, 0.1683, 0.55], ["N", 0.3316, 0.4994, 0.5499], ["N", 0.5036, 0.8318, 0.5505], ["N", 0.5055, 0.3378, 0.5486], ["N", 0.6696, 0.6668, 0.5503], ["N", 0.8324, 0.996, 0.5496], ["N", 0.666, 0.1655, 0.5489], ["N", 0.8422, 0.5043, 0.5503], ["N", 0.0018, 0.8344, 0.5504], ["N", 0.0019, 0.328, 0.5508], ["Ga", 0.1672, 0.6664, 0.5108], ["Ga", 0.3331, 0.0002, 0.5104], ["Ga", 0.1663, 0.1674, 0.5108], ["Ga", 0.3324, 0.4996, 0.5109], ["Ga", 0.5007, 0.8324, 0.511], ["Ga", 0.5008, 0.3344, 0.51], ["Ga", 0.6672, 0.6671, 0.511], ["Ga", 0.8328, 0.9988, 0.5107], ["Ga", 0.6665, 0.1662, 0.5101], ["Ga", 0.8355, 0.5016, 0.5109], ["Ga", 0.0, 0.8336, 0.5109], ["Ga", 0.0009, 0.3326, 0.5112], ["N", 0.0, 0.5, 0.4978], ["N", 0.1667, 0.8333, 0.4978], ["N", 0.0, 0.0, 0.4978], ["N", 0.1667, 0.3333, 0.4978], ["N", 0.3333, 0.6667, 0.4978], ["N", 0.3333, 0.1667, 0.4978], ["N", 0.5, 0.5, 0.4978], ["N", 0.6667, 0.8333, 0.4978], ["N", 0.5, 0.0, 0.4978], ["N", 0.6667, 0.3333, 0.4978], ["N", 0.8333, 0.6667, 0.4978], ["N", 0.8333, 0.1667, 0.4978], ["Ga", 0.0, 0.5, 0.4586], ["Ga", 0.1667, 0.8333, 0.4586], ["Ga", 0.0, 0.0, 0.4586], ["Ga", 0.1667, 0.3333, 0.4586], ["Ga", 0.3333, 0.6667, 0.4586], ["Ga", 0.3333, 0.1667, 0.4586], ["Ga", 0.5, 0.5, 0.4586], ["Ga", 0.6667, 0.8333, 0.4586], ["Ga", 0.5, 0.0, 0.4586], ["Ga", 0.6667, 0.3333, 0.4586], ["Ga", 0.8333, 0.6667, 0.4586], ["Ga", 0.8333, 0.1667, 0.4586], ["N", 0.1667, 0.6667, 0.4458], ["N", 0.3333, 1.0, 0.4458], ["N", 0.1667, 0.1667, 0.4458], ["N", 0.3333, 0.5, 0.4458], ["N", 0.5, 0.8333, 0.4458], ["N", 0.5, 0.3333, 0.4458], ["N", 0.6667, 0.6667, 0.4458], ["N", 0.8333, 1.0, 0.4458], ["N", 0.6667, 0.1667, 0.4458], ["N", 0.8333, 0.5, 0.4458], ["N", 0.0, 0.8333, 0.4458], ["N", 1.0, 0.3333, 0.4458], ["Ga", 0.1667, 0.6667, 0.4065], ["Ga", 0.3333, 1.0, 0.4065], ["Ga", 0.1667, 0.1667, 0.4065], ["Ga", 0.3333, 0.5, 0.4065], ["Ga", 0.5, 0.8333, 0.4065], ["Ga", 0.5, 0.3333, 0.4065], ["Ga", 0.6667, 0.6667, 0.4065], ["Ga", 0.8333, 1.0, 0.4065], ["Ga", 0.6667, 0.1667, 0.4065], ["Ga", 0.8333, 0.5, 0.4065], ["Ga", 0.0, 0.8333, 0.4065], ["Ga", 1.0, 0.3333, 0.4065], ["N", 0.0, 0.5, 0.3937], ["N", 0.1667, 0.8333, 0.3937], ["N", 0.0, 0.0, 0.3937], ["N", 0.1667, 0.3333, 0.3937], ["N", 0.3333, 0.6667, 0.3937], ["N", 0.3333, 0.1667, 0.3937], ["N", 0.5, 0.5, 0.3937], ["N", 0.6667, 0.8333, 0.3937], ["N", 0.5, 0.0, 0.3937], ["N", 0.6667, 0.3333, 0.3937], ["N", 0.8333, 0.6667, 0.3937], ["N", 0.8333, 0.1667, 0.3937], ["Ga", 0.0, 0.5, 0.3544], ["Ga", 0.1667, 0.8333, 0.3544], ["Ga", 0.0, 0.0, 0.3544], ["Ga", 0.1667, 0.3333, 0.3544], ["Ga", 0.3333, 0.6667, 0.3544], ["Ga", 0.3333, 0.1667, 0.3544], ["Ga", 0.5, 0.5, 0.3544], ["Ga", 0.6667, 0.8333, 0.3544], ["Ga", 0.5, 0.0, 0.3544], ["Ga", 0.6667, 0.3333, 0.3544], ["Ga", 0.8333, 0.6667, 0.3544], ["Ga", 0.8333, 0.1667, 0.3544], ["N", 0.1667, 0.6667, 0.3416], ["N", 0.3333, 1.0, 0.3416], ["N", 0.1667, 0.1667, 0.3416], ["N", 0.3333, 0.5, 0.3416], ["N", 0.5, 0.8333, 0.3416], ["N", 0.5, 0.3333, 0.3416], ["N", 0.6667, 0.6667, 0.3416], ["N", 0.8333, 1.0, 0.3416], ["N", 0.6667, 0.1667, 0.3416], ["N", 0.8333, 0.5, 0.3416], ["N", 0.0, 0.8333, 0.3416], ["N", 1.0, 0.3333, 0.3416], ["H", 0.3333, 1.0, 0.3211], ["H", 0.1667, 0.1667, 0.3211], ["H", 0.3333, 0.5, 0.3211], ["H", 0.5, 0.8333, 0.3211], ["H", 0.6667, 0.6667, 0.3211], ["H", 0.6667, 0.1667, 0.3211], ["H", 0.8333, 0.5, 0.3211], ["H", 0.0, 0.8333, 0.3211], ["H", 1.0, 0.3333, 0.3211], ["Ga", 0.0041, 0.5052, 0.0002], ["Ga", 0.1685, 0.8394, 0.002], ["Ga", 0.0045, 0.0056, 0.9985], ["Ga", 0.1678, 0.3388, 0.0004], ["Ga", 0.3374, 0.6753, 0.9982], ["Ga", 0.336, 0.1732, 1.0], ["Ga", 0.5037, 0.5028, 0.0003], ["Ga", 0.6663, 0.8353, 0.0004], ["Ga", 0.4993, 0.0046, 0.0029], ["Ga", 0.6655, 0.3349, 0.0008], ["Ga", 0.8356, 0.6711, 0.0016], ["Ga", 0.8305, 0.1701, 0.9983], ["N", 0.1708, 0.6718, 0.0133], ["N", 0.3328, 0.0066, 0.0137], ["N", 0.1682, 0.1718, 0.0129], ["N", 0.3361, 0.507, 0.0114], ["N", 0.5014, 0.8372, 0.0131], ["N", 0.5006, 0.3366, 0.0138], ["N", 0.6677, 0.6701, 0.0139], ["N", 0.8357, 0.0042, 0.011], ["N", 0.6684, 0.1705, 0.014], ["N", 0.8354, 0.5024, 0.0123], ["N", 0.0016, 0.8398, 0.0131], ["N", 0.9988, 0.3352, 0.012], ["Ga", 0.1678, 0.6671, 0.0521], ["Ga", 0.3332, 0.0014, 0.0526], ["Ga", 0.1669, 0.167, 0.0518], ["Ga", 0.334, 0.5014, 0.0514], ["Ga", 0.4999, 0.8329, 0.0522], ["Ga", 0.4999, 0.3335, 0.0524], ["Ga", 0.6665, 0.6669, 0.0524], ["Ga", 0.8341, 0.0009, 0.0512], ["Ga", 0.6677, 0.1676, 0.0525], ["Ga", 0.8336, 0.5, 0.0519], ["Ga", 0.0002, 0.8348, 0.0522], ["Ga", 0.9994, 0.3331, 0.0516], ["N", 0.0, 0.5, 0.0649], ["N", 0.1667, 0.8333, 0.0649], ["N", 0.0, 0.0, 0.0649], ["N", 0.1667, 0.3333, 0.0649], ["N", 0.3333, 0.6667, 0.0649], ["N", 0.3333, 0.1667, 0.0649], ["N", 0.5, 0.5, 0.0649], ["N", 0.6667, 0.8333, 0.0649], ["N", 0.5, 0.0, 0.0649], ["N", 0.6667, 0.3333, 0.0649], ["N", 0.8333, 0.6667, 0.0649], ["N", 0.8333, 0.1667, 0.0649], ["Ga", 0.0, 0.5, 0.1042], ["Ga", 0.1667, 0.8333, 0.1042], ["Ga", 0.0, 0.0, 0.1042], ["Ga", 0.1667, 0.3333, 0.1042], ["Ga", 0.3333, 0.6667, 0.1042], ["Ga", 0.3333, 0.1667, 0.1042], ["Ga", 0.5, 0.5, 0.1042], ["Ga", 0.6667, 0.8333, 0.1042], ["Ga", 0.5, 0.0, 0.1042], ["Ga", 0.6667, 0.3333, 0.1042], ["Ga", 0.8333, 0.6667, 0.1042], ["Ga", 0.8333, 0.1667, 0.1042], ["N", 0.1667, 0.6667, 0.117], ["N", 0.3333, 1.0, 0.117], ["N", 0.1667, 0.1667, 0.117], ["N", 0.3333, 0.5, 0.117], ["N", 0.5, 0.8333, 0.117], ["N", 0.5, 0.3333, 0.117], ["N", 0.6667, 0.6667, 0.117], ["N", 0.8333, 1.0, 0.117], ["N", 0.6667, 0.1667, 0.117], ["N", 0.8333, 0.5, 0.117], ["N", 0.0, 0.8333, 0.117], ["N", 1.0, 0.3333, 0.117], ["Ga", 0.1667, 0.6667, 0.1563], ["Ga", 0.3333, 1.0, 0.1563], ["Ga", 0.1667, 0.1667, 0.1563], ["Ga", 0.3333, 0.5, 0.1563], ["Ga", 0.5, 0.8333, 0.1563], ["Ga", 0.5, 0.3333, 0.1563], ["Ga", 0.6667, 0.6667, 0.1563], ["Ga", 0.8333, 1.0, 0.1563], ["Ga", 0.6667, 0.1667, 0.1563], ["Ga", 0.8333, 0.5, 0.1563], ["Ga", 0.0, 0.8333, 0.1563], ["Ga", 1.0, 0.3333, 0.1563], ["N", 0.0, 0.5, 0.1691], ["N", 0.1667, 0.8333, 0.1691], ["N", 0.0, 0.0, 0.1691], ["N", 0.1667, 0.3333, 0.1691], ["N", 0.3333, 0.6667, 0.1691], ["N", 0.3333, 0.1667, 0.1691], ["N", 0.5, 0.5, 0.1691], ["N", 0.6667, 0.8333, 0.1691], ["N", 0.5, 0.0, 0.1691], ["N", 0.6667, 0.3333, 0.1691], ["N", 0.8333, 0.6667, 0.1691], ["N", 0.8333, 0.1667, 0.1691], ["Ga", 0.0, 0.5, 0.2084], ["Ga", 0.1667, 0.8333, 0.2084], ["Ga", 0.0, 0.0, 0.2084], ["Ga", 0.1667, 0.3333, 0.2084], ["Ga", 0.3333, 0.6667, 0.2084], ["Ga", 0.3333, 0.1667, 0.2084], ["Ga", 0.5, 0.5, 0.2084], ["Ga", 0.6667, 0.8333, 0.2084], ["Ga", 0.5, 0.0, 0.2084], ["Ga", 0.6667, 0.3333, 0.2084], ["Ga", 0.8333, 0.6667, 0.2084], ["Ga", 0.8333, 0.1667, 0.2084], ["N", 0.1667, 0.6667, 0.2212], ["N", 0.3333, 1.0, 0.2212], ["N", 0.1667, 0.1667, 0.2212], ["N", 0.3333, 0.5, 0.2212], ["N", 0.5, 0.8333, 0.2212], ["N", 0.5, 0.3333, 0.2212], ["N", 0.6667, 0.6667, 0.2212], ["N", 0.8333, 1.0, 0.2212], ["N", 0.6667, 0.1667, 0.2212], ["N", 0.8333, 0.5, 0.2212], ["N", 0.0, 0.8333, 0.2212], ["N", 1.0, 0.3333, 0.2212], ["H", 0.3333, 1.0, 0.2417], ["H", 0.1667, 0.1667, 0.2417], ["H", 0.3333, 0.5, 0.2417], ["H", 0.5, 0.8333, 0.2417], ["H", 0.6667, 0.6667, 0.2417], ["H", 0.6667, 0.1667, 0.2417], ["H", 0.8333, 0.5, 0.2417], ["H", 0.0, 0.8333, 0.2417], ["H", 1.0, 0.3333, 0.2417], ["Nb", 0.7038, 0.3612, 0.6326], ["O", 0.0677, 0.0041, 0.6975], ["O", 0.5185, 0.6601, 0.918], ["O", 0.1068, 0.2067, 0.9075], ["Nb", 0.1942, 0.9793, 0.6774], ["O", 0.3258, 0.6717, 0.6011], ["O", 0.7676, 0.2426, 0.6455], ["O", 0.7927, 0.17, 0.962], ["O", 0.3707, 0.5566, 0.8111], ["O", 0.5579, 0.4014, 0.7873], ["O", 0.5467, 0.2055, 0.9193], ["Ga", 0.6499, 0.6362, 0.618], ["O", 0.0768, 0.2003, 0.7415], ["O", 0.3265, 0.7866, 0.7771], ["Nb", 0.5174, 0.3369, 0.938], ["O", 0.6208, 0.7651, 0.8627], ["Ga", 0.3781, 0.5174, 0.6833], ["O", 0.2107, 0.3533, 0.603], ["Nb", 0.376, 0.3282, 0.6253], ["O", 0.4892, 0.0157, 0.9663], ["O", 0.8867, 0.5355, 0.6384], ["O", 0.7171, 0.2256, 0.7433], ["O", 0.0931, 0.536, 0.8076], ["Ga", 0.4216, 0.3076, 0.7045], ["O", 0.3254, 0.6593, 0.8519], ["Ga", 0.2331, 0.6557, 0.8826], ["O", 0.6944, 0.3428, 0.5964], ["O", 0.3303, 0.9463, 0.6491], ["O", 0.5319, 0.1213, 0.7823], ["O", 0.3388, 0.2047, 0.9628], ["Nb", 0.7407, 0.9934, 0.6239], ["O", 0.2233, 0.1707, 0.6447], ["Ga", 0.2129, 0.6777, 0.6837], ["O", 0.3344, 0.4666, 0.6469], ["O", 0.0127, 0.677, 0.9196], ["Nb", 0.5051, 0.9362, 0.7779], ["O", 0.3586, 0.6598, 0.6937], ["O", 0.7829, 0.1209, 0.5972], ["O", 0.6146, 0.6899, 0.8077], ["Nb", 0.8695, 0.6655, 0.7456], ["O", 0.8216, 0.6782, 0.6007], ["O", 0.0547, 0.8869, 0.6454], ["O", 0.843, 0.6607, 0.709], ["Nb", 0.6883, 0.6812, 0.9445], ["O", 0.2979, 0.3536, 0.7781], ["O", 0.5295, 0.9529, 0.7397], ["Nb", 0.6048, 0.298, 0.7625], ["O", 0.5909, 0.9615, 0.9229], ["O", 0.8671, 0.2326, 0.6992], ["O", 0.5788, 0.9517, 0.6426], ["Nb", 0.8998, 0.3746, 0.6765], ["O", 0.5182, 0.8908, 0.8185], ["Ga", 0.4646, 0.7786, 0.9321], ["O", 0.2171, 0.4983, 0.9012], ["O", 0.6408, 0.5031, 0.9195], ["Nb", 0.4918, 0.5316, 0.7829], ["O", 0.361, 0.2202, 0.5965], ["Nb", 0.689, 0.0861, 0.7198], ["O", 0.1664, 0.3337, 0.9627], ["Ga", 0.9818, 0.0296, 0.7264], ["O", 0.2974, 0.761, 0.9133], ["O", 0.9282, 0.8789, 0.75], ["O", 0.4576, 0.9638, 0.5972], ["O", 0.8321, 0.6917, 0.9651], ["Nb", 0.1718, 0.199, 0.9429], ["O", 0.291, 0.3681, 0.709], ["Nb", 0.2495, 0.3687, 0.8869], ["O", 0.5772, 0.4509, 0.6357], ["O", 0.4486, 0.4771, 0.8766], ["O", 0.1912, 0.8286, 0.6932], ["O", 0.151, 0.4946, 0.7524], ["Nb", 0.9021, 0.5648, 0.8897], ["O", 0.5131, 0.2163, 0.6418], ["Ga", 0.92, 0.7132, 0.6336], ["O", 0.7574, 0.6946, 0.6519], ["O", 0.0435, 0.5373, 0.9639], ["O", 0.0636, 0.6149, 0.8693], ["O", 0.3563, 0.138, 0.6891], ["O", 0.9817, 0.0163, 0.5984], ["O", 0.8869, 0.0334, 0.6469], ["O", 0.0383, 0.533, 0.6925], ["Ga", 0.5209, 0.0716, 0.6576], ["O", 0.2214, 0.6663, 0.6453], ["Ga", 0.0474, 0.0456, 0.6317], ["O", 0.0496, 0.4812, 0.5987], ["Ga", 0.2006, 0.501, 0.8286], ["O", 0.7398, 0.4085, 0.6788], ["O", 0.7699, 0.473, 0.7547], ["Nb", 0.6262, 0.6347, 0.8866], ["O", 0.6347, 0.3086, 0.9644], ["Nb", 0.2261, 0.3829, 0.7469], ["O", 0.1713, 0.8406, 0.9647], ["O", 0.7773, 0.764, 0.9122], ["Ga", 0.7205, 0.568, 0.6808], ["Ga", 0.1476, 0.6264, 0.7757], ["O", 0.1643, 0.8151, 0.5996], ["O", 0.3353, 0.7045, 0.9609], ["Nb", 0.1731, 0.487, 0.6244], ["Nb", 0.6274, 0.1182, 0.9424], ["O", 0.4828, 0.2782, 0.7364], ["O", 0.6706, 0.8175, 0.6035], ["O", 0.6695, 0.9217, 0.7776], ["O", 0.7611, 0.5953, 0.8713], ["O", 0.6972, 0.6634, 0.7609], ["O", 0.4346, 0.5661, 0.7511], ["O", 0.5325, 0.4861, 0.6897], ["O", 0.5825, 0.0791, 0.6913], ["O", 0.5365, 0.5014, 0.9638], ["O", 0.3511, 0.3106, 0.9188], ["O", 0.0429, 0.0397, 0.9617], ["Nb", 0.5095, 0.7335, 0.8313], ["Nb", 0.152, 0.6966, 0.9443], ["O", 0.0456, 0.3844, 0.6507], ["O", 0.6408, 0.802, 0.9636], ["O", 0.7871, 0.9752, 0.7253], ["O", 0.1775, 0.3614, 0.8527], ["Nb", 0.3156, 0.8322, 0.6185], ["Ga", 0.7467, 0.8493, 0.7564], ["O", 0.4895, 0.5172, 0.5984], ["O", 0.8359, 0.3933, 0.899], ["O", 0.0358, 0.6865, 0.7589]]}, "structure_after_r2scan": {"lattice_angstrom": [[9.567, 5.524, 0.0], [-9.567, 5.524, 0.0], [0.0, 0.0, 49.855]], "sites_fractional": [["Ga", 0.0049, 0.4963, 0.5635], ["Ga", 0.1656, 0.831, 0.5617], ["Ga", 0.0009, 0.0012, 0.5632], ["Ga", 0.1704, 0.3315, 0.5648], ["Ga", 0.3345, 0.6646, 0.5635], ["Ga", 0.337, 0.1699, 0.5609], ["Ga", 0.4986, 0.4996, 0.5617], ["Ga", 0.6688, 0.8298, 0.564], ["Ga", 0.499, 0.9978, 0.5619], ["Ga", 0.6698, 0.334, 0.5606], ["Ga", 0.8355, 0.6668, 0.5636], ["Ga", 0.8299, 0.1609, 0.5617], ["N", 0.1685, 0.6654, 0.5498], ["N", 0.3321, 0.9999, 0.5497], ["N", 0.1679, 0.1672, 0.55], ["N", 0.3308, 0.4984, 0.5498], ["N", 0.5027, 0.8305, 0.5506], ["N", 0.5045, 0.3366, 0.5487], ["N", 0.6688, 0.6657, 0.5502], ["N", 0.8315, 0.9949, 0.5496], ["N", 0.6643, 0.1638, 0.5491], ["N", 0.8411, 0.5029, 0.5504], ["N", 0.0004, 0.8334, 0.5504], ["N", 0.0007, 0.3269, 0.5508], ["Ga", 0.167, 0.6662, 0.5109], ["Ga", 0.333, 1.0, 0.5105], ["Ga", 0.1662, 0.1672, 0.5109], ["Ga", 0.3323, 0.4996, 0.5109], ["Ga", 0.5006, 0.8324, 0.5112], ["Ga", 0.5007, 0.3343, 0.5101], ["Ga", 0.6672, 0.6671, 0.511], ["Ga", 0.8327, 0.9987, 0.5108], ["Ga", 0.6662, 0.166, 0.5103], ["Ga", 0.8354, 0.5015, 0.511], ["Ga", 0.9998, 0.8335, 0.5111], ["Ga", 0.0007, 0.3325, 0.5113], ["N", 0.0, 0.5, 0.4978], ["N", 0.1667, 0.8333, 0.4978], ["N", 0.0, 0.0, 0.4978], ["N", 0.1667, 0.3333, 0.4978], ["N", 0.3333, 0.6667, 0.4978], ["N", 0.3333, 0.1667, 0.4978], ["N", 0.5, 0.5, 0.4978], ["N", 0.6667, 0.8333, 0.4978], ["N", 0.5, 0.0, 0.4978], ["N", 0.6667, 0.3333, 0.4978], ["N", 0.8333, 0.6667, 0.4978], ["N", 0.8333, 0.1667, 0.4978], ["Ga", 0.0, 0.5, 0.4586], ["Ga", 0.1667, 0.8333, 0.4586], ["Ga", 0.0, 0.0, 0.4586], ["Ga", 0.1667, 0.3333, 0.4586], ["Ga", 0.3333, 0.6667, 0.4586], ["Ga", 0.3333, 0.1667, 0.4586], ["Ga", 0.5, 0.5, 0.4586], ["Ga", 0.6667, 0.8333, 0.4586], ["Ga", 0.5, 0.0, 0.4586], ["Ga", 0.6667, 0.3333, 0.4586], ["Ga", 0.8333, 0.6667, 0.4586], ["Ga", 0.8333, 0.1667, 0.4586], ["N", 0.1667, 0.6667, 0.4458], ["N", 0.3333, 1.0, 0.4458], ["N", 0.1667, 0.1667, 0.4458], ["N", 0.3333, 0.5, 0.4458], ["N", 0.5, 0.8333, 0.4458], ["N", 0.5, 0.3333, 0.4458], ["N", 0.6667, 0.6667, 0.4458], ["N", 0.8333, 1.0, 0.4458], ["N", 0.6667, 0.1667, 0.4458], ["N", 0.8333, 0.5, 0.4458], ["N", 0.0, 0.8333, 0.4458], ["N", 1.0, 0.3333, 0.4458], ["Ga", 0.1667, 0.6667, 0.4065], ["Ga", 0.3333, 1.0, 0.4065], ["Ga", 0.1667, 0.1667, 0.4065], ["Ga", 0.3333, 0.5, 0.4065], ["Ga", 0.5, 0.8333, 0.4065], ["Ga", 0.5, 0.3333, 0.4065], ["Ga", 0.6667, 0.6667, 0.4065], ["Ga", 0.8333, 1.0, 0.4065], ["Ga", 0.6667, 0.1667, 0.4065], ["Ga", 0.8333, 0.5, 0.4065], ["Ga", 0.0, 0.8333, 0.4065], ["Ga", 1.0, 0.3333, 0.4065], ["N", 0.0, 0.5, 0.3937], ["N", 0.1667, 0.8333, 0.3937], ["N", 0.0, 0.0, 0.3937], ["N", 0.1667, 0.3333, 0.3937], ["N", 0.3333, 0.6667, 0.3937], ["N", 0.3333, 0.1667, 0.3937], ["N", 0.5, 0.5, 0.3937], ["N", 0.6667, 0.8333, 0.3937], ["N", 0.5, 0.0, 0.3937], ["N", 0.6667, 0.3333, 0.3937], ["N", 0.8333, 0.6667, 0.3937], ["N", 0.8333, 0.1667, 0.3937], ["Ga", 0.0, 0.5, 0.3544], ["Ga", 0.1667, 0.8333, 0.3544], ["Ga", 0.0, 0.0, 0.3544], ["Ga", 0.1667, 0.3333, 0.3544], ["Ga", 0.3333, 0.6667, 0.3544], ["Ga", 0.3333, 0.1667, 0.3544], ["Ga", 0.5, 0.5, 0.3544], ["Ga", 0.6667, 0.8333, 0.3544], ["Ga", 0.5, 0.0, 0.3544], ["Ga", 0.6667, 0.3333, 0.3544], ["Ga", 0.8333, 0.6667, 0.3544], ["Ga", 0.8333, 0.1667, 0.3544], ["N", 0.1667, 0.6667, 0.3416], ["N", 0.3333, 1.0, 0.3416], ["N", 0.1667, 0.1667, 0.3416], ["N", 0.3333, 0.5, 0.3416], ["N", 0.5, 0.8333, 0.3416], ["N", 0.5, 0.3333, 0.3416], ["N", 0.6667, 0.6667, 0.3416], ["N", 0.8333, 1.0, 0.3416], ["N", 0.6667, 0.1667, 0.3416], ["N", 0.8333, 0.5, 0.3416], ["N", 0.0, 0.8333, 0.3416], ["N", 1.0, 0.3333, 0.3416], ["H", 0.3333, 1.0, 0.3211], ["H", 0.1667, 0.1667, 0.3211], ["H", 0.3333, 0.5, 0.3211], ["H", 0.5, 0.8333, 0.3211], ["H", 0.6667, 0.6667, 0.3211], ["H", 0.6667, 0.1667, 0.3211], ["H", 0.8333, 0.5, 0.3211], ["H", 0.0, 0.8333, 0.3211], ["H", 1.0, 0.3333, 0.3211], ["Ga", 0.0016, 0.5017, 0.0004], ["Ga", 0.1662, 0.8357, 0.0016], ["Ga", 0.0017, 0.0018, 0.999], ["Ga", 0.1651, 0.3351, 0.0002], ["Ga", 0.3347, 0.672, 0.998], ["Ga", 0.333, 0.1698, 0.0004], ["Ga", 0.5015, 0.4993, 0.0001], ["Ga", 0.6635, 0.831, 0.9998], ["Ga", 0.4976, 0.0018, 0.0029], ["Ga", 0.6629, 0.331, 0.0004], ["Ga", 0.8331, 0.668, 0.0013], ["Ga", 0.8272, 0.1661, 0.9981], ["N", 0.1688, 0.6689, 0.0133], ["N", 0.3304, 0.0031, 0.0136], ["N", 0.1659, 0.169, 0.0131], ["N", 0.3339, 0.5037, 0.0113], ["N", 0.4993, 0.834, 0.0129], ["N", 0.4987, 0.3334, 0.0138], ["N", 0.6654, 0.6668, 0.0138], ["N", 0.8326, 0.0005, 0.011], ["N", 0.6663, 0.1677, 0.014], ["N", 0.8327, 0.4992, 0.0122], ["N", 0.9996, 0.836, 0.0131], ["N", 0.9962, 0.3314, 0.012], ["Ga", 0.1676, 0.667, 0.0521], ["Ga", 0.3327, 0.0009, 0.0525], ["Ga", 0.1666, 0.1669, 0.052], ["Ga", 0.3337, 0.501, 0.0513], ["Ga", 0.4997, 0.8326, 0.052], ["Ga", 0.4998, 0.3333, 0.0523], ["Ga", 0.6662, 0.6666, 0.0523], ["Ga", 0.8333, 0.0003, 0.0511], ["Ga", 0.6674, 0.1673, 0.0524], ["Ga", 0.8331, 0.4996, 0.0518], ["Ga", 0.9999, 0.8342, 0.0522], ["Ga", 0.999, 0.3325, 0.0516], ["N", 0.0, 0.5, 0.0649], ["N", 0.1667, 0.8333, 0.0649], ["N", 0.0, 0.0, 0.0649], ["N", 0.1667, 0.3333, 0.0649], ["N", 0.3333, 0.6667, 0.0649], ["N", 0.3333, 0.1667, 0.0649], ["N", 0.5, 0.5, 0.0649], ["N", 0.6667, 0.8333, 0.0649], ["N", 0.5, 0.0, 0.0649], ["N", 0.6667, 0.3333, 0.0649], ["N", 0.8333, 0.6667, 0.0649], ["N", 0.8333, 0.1667, 0.0649], ["Ga", 0.0, 0.5, 0.1042], ["Ga", 0.1667, 0.8333, 0.1042], ["Ga", 0.0, 0.0, 0.1042], ["Ga", 0.1667, 0.3333, 0.1042], ["Ga", 0.3333, 0.6667, 0.1042], ["Ga", 0.3333, 0.1667, 0.1042], ["Ga", 0.5, 0.5, 0.1042], ["Ga", 0.6667, 0.8333, 0.1042], ["Ga", 0.5, 0.0, 0.1042], ["Ga", 0.6667, 0.3333, 0.1042], ["Ga", 0.8333, 0.6667, 0.1042], ["Ga", 0.8333, 0.1667, 0.1042], ["N", 0.1667, 0.6667, 0.117], ["N", 0.3333, 1.0, 0.117], ["N", 0.1667, 0.1667, 0.117], ["N", 0.3333, 0.5, 0.117], ["N", 0.5, 0.8333, 0.117], ["N", 0.5, 0.3333, 0.117], ["N", 0.6667, 0.6667, 0.117], ["N", 0.8333, 1.0, 0.117], ["N", 0.6667, 0.1667, 0.117], ["N", 0.8333, 0.5, 0.117], ["N", 0.0, 0.8333, 0.117], ["N", 1.0, 0.3333, 0.117], ["Ga", 0.1667, 0.6667, 0.1563], ["Ga", 0.3333, 1.0, 0.1563], ["Ga", 0.1667, 0.1667, 0.1563], ["Ga", 0.3333, 0.5, 0.1563], ["Ga", 0.5, 0.8333, 0.1563], ["Ga", 0.5, 0.3333, 0.1563], ["Ga", 0.6667, 0.6667, 0.1563], ["Ga", 0.8333, 1.0, 0.1563], ["Ga", 0.6667, 0.1667, 0.1563], ["Ga", 0.8333, 0.5, 0.1563], ["Ga", 0.0, 0.8333, 0.1563], ["Ga", 1.0, 0.3333, 0.1563], ["N", 0.0, 0.5, 0.1691], ["N", 0.1667, 0.8333, 0.1691], ["N", 0.0, 0.0, 0.1691], ["N", 0.1667, 0.3333, 0.1691], ["N", 0.3333, 0.6667, 0.1691], ["N", 0.3333, 0.1667, 0.1691], ["N", 0.5, 0.5, 0.1691], ["N", 0.6667, 0.8333, 0.1691], ["N", 0.5, 0.0, 0.1691], ["N", 0.6667, 0.3333, 0.1691], ["N", 0.8333, 0.6667, 0.1691], ["N", 0.8333, 0.1667, 0.1691], ["Ga", 0.0, 0.5, 0.2084], ["Ga", 0.1667, 0.8333, 0.2084], ["Ga", 0.0, 0.0, 0.2084], ["Ga", 0.1667, 0.3333, 0.2084], ["Ga", 0.3333, 0.6667, 0.2084], ["Ga", 0.3333, 0.1667, 0.2084], ["Ga", 0.5, 0.5, 0.2084], ["Ga", 0.6667, 0.8333, 0.2084], ["Ga", 0.5, 0.0, 0.2084], ["Ga", 0.6667, 0.3333, 0.2084], ["Ga", 0.8333, 0.6667, 0.2084], ["Ga", 0.8333, 0.1667, 0.2084], ["N", 0.1667, 0.6667, 0.2212], ["N", 0.3333, 1.0, 0.2212], ["N", 0.1667, 0.1667, 0.2212], ["N", 0.3333, 0.5, 0.2212], ["N", 0.5, 0.8333, 0.2212], ["N", 0.5, 0.3333, 0.2212], ["N", 0.6667, 0.6667, 0.2212], ["N", 0.8333, 1.0, 0.2212], ["N", 0.6667, 0.1667, 0.2212], ["N", 0.8333, 0.5, 0.2212], ["N", 0.0, 0.8333, 0.2212], ["N", 1.0, 0.3333, 0.2212], ["H", 0.3333, 1.0, 0.2417], ["H", 0.1667, 0.1667, 0.2417], ["H", 0.3333, 0.5, 0.2417], ["H", 0.5, 0.8333, 0.2417], ["H", 0.6667, 0.6667, 0.2417], ["H", 0.6667, 0.1667, 0.2417], ["H", 0.8333, 0.5, 0.2417], ["H", 0.0, 0.8333, 0.2417], ["H", 1.0, 0.3333, 0.2417], ["Nb", 0.6999, 0.351, 0.6329], ["O", 0.0575, 0.9854, 0.6978], ["O", 0.5066, 0.6439, 0.9179], ["O", 0.0958, 0.1838, 0.9078], ["Nb", 0.1859, 0.9635, 0.6778], ["O", 0.3217, 0.6668, 0.601], ["O", 0.7719, 0.2384, 0.6454], ["O", 0.7839, 0.1567, 0.962], ["O", 0.3517, 0.5329, 0.8108], ["O", 0.5412, 0.3785, 0.788], ["O", 0.531, 0.1886, 0.9198], ["Ga", 0.6466, 0.63, 0.6182], ["O", 0.0667, 0.1776, 0.7415], ["O", 0.3045, 0.7604, 0.7756], ["Nb", 0.5073, 0.3234, 0.9382], ["O", 0.5996, 0.7426, 0.8626], ["Ga", 0.3701, 0.5056, 0.6835], ["O", 0.208, 0.3511, 0.6025], ["Nb", 0.37, 0.3274, 0.6247], ["O", 0.4844, 0.0074, 0.9664], ["O", 0.8789, 0.5306, 0.6394], ["O", 0.7, 0.2031, 0.7445], ["O", 0.0728, 0.5064, 0.8068], ["Ga", 0.4105, 0.2936, 0.7042], ["O", 0.3015, 0.6316, 0.8516], ["Ga", 0.21, 0.6258, 0.8825], ["O", 0.6928, 0.3398, 0.5965], ["O", 0.3246, 0.934, 0.6496], ["O", 0.5062, 0.0933, 0.7815], ["O", 0.3317, 0.1947, 0.9632], ["Nb", 0.7411, 0.99, 0.6238], ["O", 0.2212, 0.1714, 0.6443], ["Ga", 0.2061, 0.6652, 0.6838], ["O", 0.3294, 0.4642, 0.6466], ["O", 0.9968, 0.6583, 0.9202], ["Nb", 0.4829, 0.9104, 0.777], ["O", 0.3529, 0.6495, 0.6939], ["O", 0.782, 0.1183, 0.5972], ["O", 0.5944, 0.6665, 0.808], ["Nb", 0.8501, 0.6425, 0.7457], ["O", 0.8181, 0.6738, 0.6007], ["O", 0.0519, 0.8817, 0.6453], ["O", 0.8285, 0.6445, 0.709], ["Nb", 0.6812, 0.6699, 0.9442], ["O", 0.283, 0.3317, 0.7783], ["O", 0.5146, 0.9314, 0.739], ["Nb", 0.5836, 0.274, 0.7626], ["O", 0.5774, 0.9465, 0.9229], ["O", 0.8568, 0.2201, 0.7003], ["O", 0.5807, 0.9471, 0.6428], ["Nb", 0.8919, 0.3614, 0.6773], ["O", 0.4926, 0.8634, 0.8177], ["Ga", 0.4515, 0.7626, 0.9314], ["O", 0.2005, 0.4723, 0.9011], ["O", 0.6324, 0.4888, 0.9194], ["Nb", 0.4745, 0.5078, 0.783], ["O", 0.3595, 0.2169, 0.5966], ["Nb", 0.6772, 0.0687, 0.7203], ["O", 0.16, 0.3242, 0.9627], ["Ga", 0.9682, 0.0067, 0.7265], ["O", 0.2808, 0.737, 0.9127], ["O", 0.9112, 0.8564, 0.7505], ["O", 0.4524, 0.9572, 0.5975], ["O", 0.8251, 0.6816, 0.9648], ["Nb", 0.1643, 0.187, 0.9434], ["O", 0.2787, 0.3527, 0.7084], ["Nb", 0.2333, 0.3434, 0.8864], ["O", 0.5702, 0.4411, 0.6356], ["O", 0.4327, 0.4555, 0.8762], ["O", 0.184, 0.8146, 0.6938], ["O", 0.1332, 0.4687, 0.7519], ["Nb", 0.8786, 0.5411, 0.8915], ["O", 0.5141, 0.2043, 0.6419], ["Ga", 0.9154, 0.7078, 0.6335], ["O", 0.7511, 0.6872, 0.6519], ["O", 0.0368, 0.5265, 0.9641], ["O", 0.0362, 0.5804, 0.8709], ["O", 0.3472, 0.1245, 0.6887], ["O", 0.9804, 0.0121, 0.5987], ["O", 0.8857, 0.0293, 0.647], ["O", 0.0329, 0.5203, 0.6929], ["Ga", 0.5141, 0.058, 0.658], ["O", 0.2153, 0.6582, 0.6454], ["Ga", 0.0464, 0.0428, 0.632], ["O", 0.0439, 0.4777, 0.599], ["Ga", 0.1804, 0.4728, 0.8281], ["O", 0.7326, 0.3961, 0.6789], ["O", 0.7458, 0.4487, 0.7533], ["Nb", 0.6083, 0.6132, 0.8862], ["O", 0.6289, 0.299, 0.9643], ["Nb", 0.2129, 0.3612, 0.7466], ["O", 0.164, 0.8306, 0.9643], ["O", 0.7652, 0.746, 0.9113], ["Ga", 0.7113, 0.555, 0.6801], ["Ga", 0.127, 0.5989, 0.7751], ["O", 0.1584, 0.8094, 0.5995], ["O", 0.3274, 0.695, 0.9608], ["Nb", 0.1662, 0.4806, 0.6249], ["Nb", 0.6203, 0.1066, 0.942], ["O", 0.4617, 0.257, 0.7367], ["O", 0.6704, 0.8153, 0.6032], ["O", 0.6474, 0.8955, 0.7773], ["O", 0.7408, 0.5703, 0.8714], ["O", 0.679, 0.6415, 0.7613], ["O", 0.4181, 0.5415, 0.7507], ["O", 0.5234, 0.4726, 0.6896], ["O", 0.5736, 0.0675, 0.6918], ["O", 0.5294, 0.4915, 0.9637], ["O", 0.3409, 0.2971, 0.9189], ["O", 0.0367, 0.0288, 0.9623], ["Nb", 0.4873, 0.7094, 0.8311], ["Nb", 0.1412, 0.6845, 0.944], ["O", 0.0419, 0.3766, 0.6511], ["O", 0.6355, 0.7917, 0.9633], ["O", 0.7752, 0.9579, 0.7257], ["O", 0.1598, 0.335, 0.8524], ["Nb", 0.3086, 0.824, 0.6183], ["Ga", 0.7299, 0.828, 0.7564], ["O", 0.4883, 0.5158, 0.5982], ["O", 0.812, 0.3711, 0.9021], ["O", 0.0132, 0.6587, 0.7594]]}, "definitions": "The barrier for holes is the channel's valence edge less the insulator's, and that for electrons is the insulator's conduction edge less the channel's. By our own rule, the glass's valence edge passes over one filled level for every 20 anions, which in oxides usually puts it 0.2 to 0.7 eV under the highest, and with nitrogen can put it further. Its conduction edge passes over up to as many empty levels that are spread over fewer than ten atoms.", "run_times": ["r²SCAN and HSE06 on the channel's crystal (4 atoms): 11 s on 16 vCPUs (Intel Xeon).", "melt, quench and vibrations of the glass with PET-MAD, 6 runs (105 atoms): 1,709 to 2,204 s each on 4 vCPUs (AMD EPYC, Intel Xeon).", "r²SCAN relaxation of the glass in the DFT code, 6 runs (105 atoms): 209 to 713 s each on 16 vCPUs (AMD EPYC).", "levels of the glass in the DFT code, once with HSE06 and twice with dielectric-dependent PBE0, 6 runs (105 atoms): 362 to 730 s each on 16 vCPUs (AMD EPYC, Intel Xeon).", "melt and quench of the insulator on the channel with PET-MAD, 10 runs (289 atoms): 791 to 2,173 s each on 16 vCPUs (AMD EPYC, Intel Xeon).", "r²SCAN relaxation of the stack in the DFT code, 10 runs (379 atoms): 375 to 1,860 s each on 16 vCPUs (AMD EPYC, Intel Xeon)."]}